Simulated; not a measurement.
{"formula": "CH4N2S", "space_group": "Pmc2_1", "property": "relaxed structure and formation energy", "method": {"name": "r²SCAN+rVV10", "program": "dft", "known_error": "On molecular and organic crystals with hydrogen in our tests, none with a Hubbard U, it put 14 formation energies 0.1 eV per atom below their measured enthalpies, and made volumes 5% too small, on average. Its competing phases and elements may have used any of our builds. Put on one zero, their energies agreed within 0.13 meV per atom in nine of ten, but about one magnetic run in fifty ended in another state."}, "notes": ["The hull is built from a list of measured and predicted phases of these elements, in the same method. Most of those were relaxed by a learned potential and then loosely by DFT, which in a few left the potential's cell as it was.", "The formation energy leaves out zero-point energy, which matters with so much hydrogen, and in our tests those of compounds rich in N–H bonds lay 0.06 to 0.19 eV per atom below their measured enthalpies.", "The cohesive energy is relative to free atoms, and not to free molecules.", "The groups are judged by their atoms' distances, and leave out bonds to metals.", "A label such as C1 counts that element's sites, in the structure's order.", "The formation energy is relative to graphite, H₂ molecules, N₂ molecules and orthorhombic S₈.", "Another structure of this formula may hold other molecules, as an isomer does, and then isn't a form of the same compound.", "In a crystal of molecules, the gap in r²SCAN+rVV10 was typically 35 to 45% narrower than by G₀W₀ in our tests."], "values": {"formation_energy_eV_per_atom": -0.257, "energy_above_hull_meV_per_atom": 19, "cohesive_energy_eV_per_atom": 3.97, "band_gap_eV": 3.66, "gap_is_direct": false, "least_direct_gap_eV": 3.67, "density_g_per_cm3": 1.51, "volume_Å3_per_atom": 10.47, "magnetic_order": "none", "covalent_groups_of_non_metals_per_formula_unit": {"CH4N2S": 1}, "dimensions_of_bonding": 0, "is_polar": true, "nearest_neighbours_Å": {"H–N": 1.01, "C–N": 1.33, "C–S": 1.71}, "neighbours": {"C1 and C2": "2 N at 1.33 Å (118° apart) and 1 S at 1.71 Å", "H1": "1 N at 1.01 Å, facing 1 S at 2.53 Å (N–H···S 141°)", "H2, H3 and H4": "1 N at 1.02 Å, facing 1 S at 2.31 to 2.47 Å (N–H···S 148 to 171°)", "N1 and N2": "2 H at 1.01 to 1.02 Å (119 to 120° apart) and 1 C at 1.33 Å", "S1 and S2": "1 C at 1.71 Å"}, "lowest_mixture_of_other_formulas": [{"formula": "C3H6N6", "space_group": "P2_1/c", "share_of_atoms": 0.417, "formation_energy_eV_per_atom": -0.23}, {"formula": "(NH4)2S5", "space_group": "P2_1/c", "share_of_atoms": 0.312, "formation_energy_eV_per_atom": -0.3, "structure_is_from": "the Materials Project"}, {"formula": "(NH4)2S", "space_group": "Fm-3m", "share_of_atoms": 0.229, "formation_energy_eV_per_atom": -0.377, "structure_is_from": "OQMD"}, {"formula": "C", "share_of_atoms": 0.042}], "energy_above_that_mixture_meV_per_atom": 19}, "structure": {"cell": {"a": 8.443, "b": 5.493, "c": 7.223}, "sites": [["C", "2a", 0, 0.023, 0], ["C", "2b", 0.5, 0.3729, 0.1687], ["H", "4c", 0.1335, 0.279, 0.4518], ["H", "4c", 0.2412, -0.0138, 0.998], ["H", "4c", 0.2595, 0.4108, 0.173], ["H", "4c", 0.3667, 0.3669, 0.7961], ["N", "4c", 0.1351, 0.099, 0.482], ["N", "4c", 0.3644, 0.4752, 0.2223], ["S", "2a", 0, 0.3285, 0.0478], ["S", "2b", 0.5, 0.1163, 0.0338]], "relaxed_in": "r²SCAN+rVV10", "before_relaxation": {"source": "a calculated one from the Materials Project", "space_group": "Pmc2_1", "cell": {"a": 8.577, "b": 5.497, "c": 7.519}, "sites": [["C", "2a", 0, 0.047, 0], ["C", "2b", 0.5, 0.3861, 0.1708], ["H", "4c", 0.1305, 0.2521, 0.4368], ["H", "4c", 0.2394, 0.0064, 0.997], ["H", "4c", 0.2611, 0.4269, 0.176], ["H", "4c", 0.3696, 0.3489, 0.7911], ["N", "4c", 0.1332, 0.0739, 0.4735], ["N", "4c", 0.3661, 0.4918, 0.2208], ["S", "2a", 0, 0.3459, 0.0673], ["S", "2b", 0.5, 0.1232, 0.0473]]}}, "notes_on_the_results": {"notes": ["DFT reaches this structure both by itself and after a learned potential has taken the relaxation's first steps. No distortion of lower symmetry was looked for, except any that an order of spins or orbitals brings, so the crystal may be unstable against one.", "The strongest bonds, judged by their lengths, form separate CH₄N₂S groups, and the shortest contact between those is H–S at 2.31 Å. Between atoms other than H it is N–S at 3.32 Å.", "Another structure of this formula, a measured one (COD 8103728) in space group Pnma, lies 1 meV per atom above the crystal, which counts as a tie, and has nearly the same volume.", "The relaxed crystal is itself among the listed phases, one from the Materials Project, and the Materials Project or the COD lists a sample in its space group.", "No moments survive from a start with parallel spins.", "The band gap is indirect, from the zone-boundary point k = (0.5, 0.5, 0) to the zone-boundary point k = (0, 0.5, 0). The least direct gap lies at the zone-boundary point k = (0, 0.5, 0). Here k is in the reciprocal axes of the conventional cell."]}, "run_times": {"relaxation_and_ground_state": ["The learned potential PET-MAD, first guess at the structure, which DFT may not use (32 atoms): 19 s on 4 vCPUs (AMD EPYC).", "r²SCAN+rVV10 single point, 2 runs (32 atoms, 24 k-points, spin-polarised): 7 to 13 s each on 16 vCPUs (AMD EPYC).", "r²SCAN+rVV10 relaxation, 4 runs (32 atoms): from 8 s (24 k-points, 5 steps) to 17 s (24 k-points, 10 steps) on 16 vCPUs (AMD EPYC), summing to 48 s.", "r²SCAN+rVV10 single point with band energies, 2 runs (32 atoms, 36 k-points): 8 s (bands at 14 k-points) and 13 s (bands at 57 k-points) on 16 vCPUs (AMD EPYC).", "Together these used 25 vCPU-minutes."]}}